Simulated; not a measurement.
{"formula": "Rb3CoF6", "space_group": "C2/m", "property": "lattice thermal conductivity", "of": {"temperature_K": 300}, "method": {"name": "harmonic phonons by finite displacements in r²SCAN+U", "program": "Our DFT code for the forces and phonopy 4.13 for the interpolation, with our own scripts for the force constants and sums", "known_error": "In our tests of r²SCAN, 11 of 136 crystals with a measured structure had an imaginary mode, and in 7 crystals whose lowest mode was at 20i to 73i cm⁻¹, VASP's lay within 9 cm⁻¹ of it."}, "notes": ["Wavevectors q are in the reciprocal axes of the conventional cell.", "The remaining notes are on the crystal's structure and ground state.", "In our tests on five chlorides and bromides, the gap in r²SCAN with a U was up to 1.5 eV too narrow. We have tested no fluoride, whose gap may be several eV too narrow.", "r²SCAN+U can choose the wrong magnetic order, or give one to a crystal that really has none.", "With a U, an order of the d orbitals can distort a crystal far more than it really does."], "caution": "Some of these results are doubtful; see the notes after them.", "values": {"conductivity_W_per_m_K": null}, "structure": {"cell": {"a": 10.782, "b": 6.225, "c": 6.488, "beta": 123.04}, "sites": [["Rb", "2a", 0, 0, 0], ["Rb", "4i", 0.2416, 0, 0.7348], ["Co", "2d", 0, 0.5, 0.5], ["F", "4i", 0.2958, 0, 0.2163], ["F", "8j", 0.0475, 0.2803, 0.3483]], "relaxed_in": "r²SCAN+U (U = 2.3 eV on Co)", "starting_structure": "a calculated one from the Materials Cloud three-dimensional crystals database, as copied in the data set Massive Atomic Diversity"}, "ground_state": {"method": "r²SCAN+U", "program": "our DFT code", "energy_above_hull_meV_per_atom": 0, "magnetic_order": "antiferromagnetic"}, "notes_on_the_results": {"notes": ["No conductivity was calculated, since the Boltzmann equation needs every phonon to be real.", "There are imaginary modes at 4 of the 6 wavevectors that were calculated. The lowest calculated mode is 37i cm⁻¹ at q = (0, 0, 1/2). It has 58% of its kinetic energy on F and 42% on Rb. F moves furthest. So the crystal would distort at 0 K, unless zero-point motion prevents it. Heat can make such a structure stable, which harmonic phonons can't show.", "Its d or f orbitals are ordered, and how its modes split depends on which of their states the search found.", "The remaining notes are on the crystal's structure and ground state.", "The crystal's relaxation began in space group Fm-3m with 10 atoms in the primitive cell, and didn't keep that symmetry."]}, "run_times": {"this_property": ["Our DFT code, r²SCAN+U single point, 85 runs (spin-polarised): from 13 s to 71 s (both of those: 20 atoms, 64 k-points) on 16 vCPUs, summing to 65 min.", "Our DFT code, PBEsol+U single point, 4 runs (20 atoms, spin-polarised): from 10 s (15 k-points, light settings) to 20 s (30 k-points) on 4 vCPUs (AMD EPYC), summing to 60 s.", "Our DFT code, PBEsol+U single point (20 atoms, 108 k-points, spin-polarised): 12 s on 16 vCPUs (AMD EPYC).", "Our DFT code, PBEsol+U search for the lowest filling of the orbitals, 2 runs (20 atoms, spin-polarised, light settings): 18 s (15 k-points) and 62 s (9 k-points) on 4 vCPUs (AMD EPYC).", "Our DFT code, PBEsol+U relaxation (20 atoms, 30 k-points, spin-polarised, 6 steps): 14 s on 16 vCPUs (AMD EPYC).", "Our DFT code, PBEsol+U single point with band energies, 2 runs (20 atoms, 108 k-points, spin-polarised): 15 s (bands at 21 k-points) and 28 s (bands at 63 k-points) on 16 vCPUs (AMD EPYC).", "Our DFT code, PBEsol+U DFPT permittivity and Born charges with their ground state (20 atoms, 48 k-points, further k-points of its own for the field's response, spin-polarised): 1.7 min on 16 vCPUs (AMD EPYC).", "phonopy, phonon spectrum and thermal properties from given force constants (10 atoms): 3 s on 4 vCPUs (AMD EPYC).", "phonopy, phonon density of states from given force constants (10 atoms): 2 s on 4 vCPUs (AMD EPYC).", "Together these used 18 vCPU-hours."]}}